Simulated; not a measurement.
{"reaction": "NiCl2(OH2) → NiCl2 + H2O", "what": "Loss of OH2 from aquadichloronickel as a neutral molecule, in the gas", "ligands": {"OH2": "aqua"}, "about": "Each species is calculated as one uncharged molecule in vacuum, in its lowest form found, whatever its form in a real solid, liquid or vapour. Molecules are chosen to fill series, and some have never been made.", "series": ["Loss of OH2 from MCl2(OH2) as a neutral molecule, in the gas", "Loss of L from NiCl2L as a neutral molecule, in the gas"], "method": {"program": "The DFT code, in Gaussian basis sets, with all electrons and scalar relativity (X2C).", "structures": "Shapes, conformers and spins were searched with the learned potential OrbMol-v2. The lowest few of each spin were then relaxed in PBE0-D3(BJ), which also gave the harmonic vibrations. That used x2c-TZVPPall on C and H, and the energies' basis on other atoms.", "energies": "Single points on those structures, each with a search for lower electronic states, in x2c-TZVPPall (quadruple zeta from K on) with added diffuse functions, and with no counterpoise correction. Open shells are unrestricted, and so is a singlet where that lowers it. Each species has the spin that is lowest in ωB97M-V, which is the main method. ωB97M(2) is a double hybrid. Its second-order term can fail badly for a partly filled d shell, above all in the first row.", "CCSD(T)": "On restricted Hartree–Fock orbitals, in x2c-TZVPPall, plus MP2's change on going to x2c-QZVPPall with added diffuse functions. Hf to Hg instead have cc-pwCVTZ-PP and cc-pwCVQZ-PP, with core potentials. The valence is correlated, with any shells just under it, and the rest is frozen. It isn't extrapolated to a complete basis. Where CCSD(T)'s reference wasn't Hartree–Fock's lowest determinant, both runs of MP2 kept that reference, by maximum overlap. ", "thermal_terms": "An ideal gas at 1 bar, of rigid rotors with PBE0-D3(BJ)'s unscaled harmonic vibrations. The entropy of modes under about 100 cm⁻¹ is damped by Grimme's formula. Only one conformer counts, so entropies and free energies of floppy molecules are rough. All the methods share these terms, and the spin–orbit shift.", "charges_and_bond_orders": "Intrinsic charges and spin populations come from the DFT code's own form of intrinsic atomic orbitals, and bond orders are Wiberg–Mayer indices in similar orbitals.", "spin_orbit_coupling": "Only degenerate radicals' first-order lowering is counted, from their PBE0 orbitals, or for a free atom from the DFT code's built-in PBE atom."}, "check_against_measurements": "On 25 measured binding enthalpies of neutral ligands (mostly CO on transition metals, and amines and ethers on group 13), ωB97M-V is off by a mean of 13 kJ/mol (12%), and misses the marks that were set beforehand. Its changes between like molecules are 52% off, and 23 of the 27 clear ones have the right sign. The other methods' mean errors are PBE0-D3(BJ) 14% (a miss), r²SCAN-D4 17% (a miss), ωB97M(2) 27% (a miss), CCSD(T) 9.9% on 18. CCSD(T)'s leaves out 2 cases with a free Cu atom or opposed spins, withheld by a rule made after this check showed that such values can be far off.", "check_of_the_search": "Of 139 random reactions that were searched again, with 2.5 times the effort and other random starts, 0 of 263 species and 2 of 32 saddles came out over 4 kJ/mol lower. The largest fall in a barrier was 41 kJ/mol (13%). The reaction enthalpies moved by a mean of 0.1 kJ/mol (0.04%). That leaves out 1 whose repeat hadn't ended.", "doubts": ["Some of these results are doubtful; see the notes after them."], "products_less_reactants": {"enthalpy_at_298_K_kJ_per_mol": {"ωB97M-V": 77.3, "PBE0-D3(BJ)": 74.3, "r²SCAN-D4": 74.2, "ωB97M(2)": 74.4, "CCSD(T)": 76.4}, "agreement": "The 5 values agree on its sign. They span 3 kJ/mol, or 4% of ωB97M-V's.", "its_parts_kJ_per_mol": {"ωB97M-V electronic energy": 83.4, "spin–orbit shift": -0.2, "PBE0-D3(BJ) zero-point energy": -9.5, "heating to 298 K": 3.6}, "PBE0-D3(BJ)_entropy_at_298_K_J_per_mol_K": 112, "ωB97M-V_Gibbs_energy_at_1_bar_kJ_per_mol": {"298 K": 44, "500 K": 21, "700 K": -1}, "D3(BJ)_dispersion's_part_of_PBE0's_value_kJ_per_mol": 5.6}, "the_broken_bond_in_PBE0-D3(BJ)": {"ligand": "OH2", "distances_Å": {"Ni–O": 2.021}, "bond_order": 0.23, "relaxed_force_constant_N_per_m": 103, "ligand's_intrinsic_charge_e": 0.09, "ligand's_Bader_charge_e": 0.08, "electronic_energy_to_part_the_unrelaxed_fragments_kJ_per_mol": 92, "their_relaxation_afterwards_kJ_per_mol": {"the rest": -10, "the ligand": -1}}, "ceilings_on_the_rate": {"method": "A rough ceiling, as no path was searched: the equilibrium constant, times the rate at which the two products would rejoin if every collision of hard spheres 5 Å across did so, and at most kT/h. A barrier to rejoining, a change of spin or the need to line up makes the real rate lower, perhaps by powers of ten. It's the forward rate alone, in the high-pressure limit, so a small molecule at a reactor's pressure can be far slower, and a surface far faster. The rates aren't checked against measurements, and an error of 10 kJ/mol changes one 8-fold at 300 °C. The methods share their entropies, whose error can be tenfold too, and isn't in the spread.", "200 °C": {"log10_of_the_rate_per_s": {"ωB97M-V": 7.3, "PBE0-D3(BJ)": 7.6, "r²SCAN-D4": 7.7, "ωB97M(2)": 7.6, "CCSD(T)": 7.4}, "spread_across_methods_in_powers_of_ten": 0.3, "in_ωB97M-V": {"set_by": "the products' parting", "ΔH_kJ_per_mol": 76, "log10_of_the_prefactor_of_exp(−ΔH/RT)_per_s": 15.7}}, "300 °C": {"log10_of_the_rate_per_s": {"ωB97M-V": 8.8, "PBE0-D3(BJ)": 9.0, "r²SCAN-D4": 9.0, "ωB97M(2)": 9.0, "CCSD(T)": 8.8}, "spread_across_methods_in_powers_of_ten": 0.3, "in_ωB97M-V": {"set_by": "the products' parting", "ΔH_kJ_per_mol": 75, "log10_of_the_prefactor_of_exp(−ΔH/RT)_per_s": 15.6}}, "400 °C": {"log10_of_the_rate_per_s": {"ωB97M-V": 9.7, "PBE0-D3(BJ)": 10.0, "r²SCAN-D4": 10.0, "ωB97M(2)": 10.0, "CCSD(T)": 9.8}, "spread_across_methods_in_powers_of_ten": 0.2, "in_ωB97M-V": {"set_by": "the products' parting", "ΔH_kJ_per_mol": 74, "log10_of_the_prefactor_of_exp(−ΔH/RT)_per_s": 15.5}}}, "species": [{"species": "NiCl2(OH2)", "name": "aquadichloronickel", "formula": "H2Cl2NiO", "spin": "triplet", "⟨S²⟩_in_ωB97M-V": 2.006, "spins_tried": ["singlet", "triplet"], "electronic_energies_of_other_low_spins_over_this_one_kJ_per_mol": {"broken-symmetry singlet (a mixture of spins, with ⟨S²⟩ = 0.92 in ωB97M-V)": {"ωB97M-V": 59.7, "PBE0-D3(BJ)": 55.0, "r²SCAN-D4": 59.2, "ωB97M(2)": 48.0}}, "starts_relaxed": {"by the learned potential": 46, "by DFT, until clearly higher": 11}, "in_PBE0-D3(BJ)": {"bonds_to_the_centre": [{"ligand": "Cl", "count": 2, "distances_Å": {"Ni–Cl": 2.115}, "bond_order": 0.58, "relaxed_force_constant_N_per_m": 206, "ligand's_intrinsic_charge_e": -0.64}, {"ligand": "OH2", "count": 1, "distances_Å": {"Ni–O": 2.021}, "bond_order": 0.23, "relaxed_force_constant_N_per_m": 103, "ligand's_intrinsic_charge_e": 0.09}], "angles_degrees": {"Cl–Ni–Cl": [160], "Cl–Ni–O": [98]}, "centre's_charge_e": {"intrinsic": 1.18, "Bader": 1.14}, "centre's_intrinsic_spin_population": 1.72, "dipole_moment_D": 4.07, "highest_filled_level_eV": -8.13, "orbital_gap_eV": 4.45, "zero_point_energy_kJ_per_mol": 72.4, "entropy_at_298_K_J_per_mol_K": 361, "strongest_harmonic_infrared_bands_[cm⁻¹,km/mol]": [[258, 33], [463, 346], [1601, 128], [3805, 44], [3912, 125]], "atoms_Å": "Ni 0.000 0.000 0.000; Cl -0.310 -2.091 -0.061; Cl 0.999 1.862 0.089; O -1.686 0.520 0.986; H -1.550 1.276 1.565; H -2.041 -0.207 1.506"}}, {"species": "NiCl2", "name": "nickel dichloride", "formula": "Cl2Ni", "spin": "triplet", "⟨S²⟩_in_ωB97M-V": 2.007, "spins_tried": ["singlet", "triplet"], "electronic_energies_of_other_low_spins_over_this_one_kJ_per_mol": {"broken-symmetry singlet (a mixture of spins, with ⟨S²⟩ = 1.00 in ωB97M-V)": {"ωB97M-V": 66.2, "PBE0-D3(BJ)": 56.2, "r²SCAN-D4": 55.9, "ωB97M(2)": 49.9}}, "starts_relaxed": {"by the learned potential": 14, "by DFT, until clearly higher": 7}, "in_PBE0-D3(BJ)": {"bonds_to_the_centre": [{"ligand": "Cl", "count": 2, "distances_Å": {"Ni–Cl": 2.054}, "bond_order": 0.73, "relaxed_force_constant_N_per_m": 266, "ligand's_intrinsic_charge_e": -0.55}], "angles_degrees": {"Cl–Ni–Cl": [180]}, "centre's_charge_e": {"intrinsic": 1.11, "Bader": 1.05}, "centre's_intrinsic_spin_population": 1.67, "dipole_moment_D": 0.0, "highest_filled_level_eV": -9.29, "orbital_gap_eV": 4.77, "zero_point_energy_kJ_per_mol": 6.3, "entropy_at_298_K_J_per_mol_K": 284, "strongest_harmonic_infrared_bands_[cm⁻¹,km/mol]": [[526, 133]], "atoms_Å": "Ni 0.000 0.000 0.000; Cl -1.714 0.454 1.037; Cl 1.713 -0.454 -1.037"}}, {"species": "H2O", "name": "water", "formula": "H2O", "smiles": "O", "spin": "singlet"}], "notes_on_the_results": {"doubts": ["The DFT code warned of NiCl2 in CCSD(T) (reference not lowest), so that method's value is less sure."]}, "run_times": ["search over shapes, conformers and spins, with the learned potential OrbMol-v2, 3 runs (3 to 6 atoms): 13 to 37 s each on 4 vCPUs (AMD EPYC, Intel Xeon).", "PBE0-D3(BJ) relaxations and vibrations, in the DFT code, 3 runs (3 to 6 atoms): 7 to 2,135 s each on 4 vCPUs (AMD EPYC).", "single points in four functionals, with PBE0's charges and bond orders, in the DFT code, 5 runs (3 to 6 atoms): 13 to 201 s each on 4 vCPUs (AMD EPYC).", "CCSD(T) in a triple-zeta basis, and MP2 in a quadruple-zeta one, in the DFT code (6 atoms): 410 s on 8 vCPUs (AMD EPYC).", "CCSD(T) in a triple-zeta basis, and MP2 in a quadruple-zeta one, in the DFT code, 3 runs (3 atoms): 3 to 153 s each on 4 vCPUs (AMD EPYC, Intel Xeon).", "PBE0-D3(BJ) single points of the two unrelaxed fragments, in the DFT code (3 atoms): 25 s on 4 vCPUs (AMD EPYC)."]}